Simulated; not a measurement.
{"formula": "LaCrFeP2", "space_group": "I-4m2", "property": "orbital make-up of the electronic states", "method": {"name": "r²SCAN, with Löwdin's projections of the states", "program": "our DFT code", "known_error": "In our tests on 61 crystals, our DFT code and VASP agreed within 0.05 eV on a centre and 1 point on a share nine times in ten, but another choice of orbitals often changes a share by 10 to 60% of itself, and typically moves a centre by 0.1 eV, or by 0.3 for an early metal's d and 0.7 for a metal's p."}, "notes": ["Our DFT code projects the states on free atoms' orbitals, made orthogonal by Löwdin's method, and our own script averages over energy, so counts and shares are approximate.", "A shell's centre is the mean energy of the middle 80% of its filled states, over all its element's atoms, and its marks are the means around their 10% and 90% points. Its count includes its share of the bonds, so a formally empty shell has one too.", "Energies are from the Fermi level, and states are counted down to −12 eV, or −17 for La 5d, Cr 3d and P 3p. A shell may have gaps between its marks, so its centre is a mean and needn't be a level. Weight in a distant band can pull a mark far out, and the centre too.", "Densities of states are of both spins, and are converged to about 5%, except beside narrow peaks and in dips. Those at the Fermi level are averaged over about 0.1 eV, so beside a steep edge they take in its tail.", "The rest of the states lies in shells that aren't named, such as most elements' outer s, or in no orbital, as between the atoms. Most metals' empty p shells aren't projected on, so their neighbours' counts and shares take in part of that weight.", "The d shell of La is wide enough to take in part of the neighbours' states, so its weight in the filled states and at the Fermi level can be too high.", "The f shell of La is empty in the free atom, so its count is mixed in from other states, and its weight in the filled states and at the Fermi level depends much on the projection.", "The remaining notes are on the crystal's structure and ground state.", "r²SCAN puts the magnetic metals Cr, Fe and Co too low in energy beside many of their compounds, so one that has been made can seem unstable, most of all where that element is among its competing phases.", "r²SCAN can give a metal moments that are too large, or that the real one lacks, and can choose the wrong order."], "values": {"filled_shells": {"La 5d": {"electrons_per_atom": 2.2, "centre_eV": null, "lower_mark_eV": null, "upper_mark_eV": -0.5}, "La 4f": {"electrons_per_atom": 0.2, "centre_eV": -2.07, "lower_mark_eV": -5.7, "upper_mark_eV": -0.3}, "Cr 3d": {"electrons_per_atom": 5.2, "centre_eV": -2.49, "lower_mark_eV": -5.6, "upper_mark_eV": -0.8}, "Fe 3d": {"electrons_per_atom": 6.9, "centre_eV": -2.54, "lower_mark_eV": -4.9, "upper_mark_eV": -0.8}, "P 3p": {"electrons_per_atom": 3.7, "centre_eV": -4.25, "lower_mark_eV": -5.8, "upper_mark_eV": -2.1}}, "states_at_the_fermi_level_per_eV_per_atom": 0.28, "mean_states_per_eV_per_atom_in_ranges_from_the_fermi_level": {"−1.5 to 0 eV": 0.69, "−0.3 to 0 eV": 0.26, "0 to 0.3 eV": 0.43, "0 to 1.5 eV": 0.9}, "shares_at_the_fermi_level_percent": {"Cr 3d": 30, "Fe 3d": 25, "La 5d": 16, "P 3p": 16, "La 4f": 5, "the rest": 8}, "states_at_the_fermi_level_per_eV_per_atom_of_its_element": {"La 5d": 0.23, "La 4f": 0.063, "Cr 3d": 0.42, "Fe 3d": 0.34, "P 3p": 0.11}}, "structure": {"cell": {"a": 3.752, "c": 12.025}, "sites": [["La", "2a", 0, 0, 0], ["Cr", "2c", 0, 0.5, 0.25], ["Fe", "2d", 0, 0.5, 0.75], ["P", "4e", 0, 0, 0.3602]], "relaxed_in": "r²SCAN", "starting_structure": "a calculated one from the Alexandria database"}, "ground_state": {"method": "r²SCAN", "program": "our DFT code", "energy_above_hull_meV_per_atom": 125, "magnetic_order": "ferromagnetic"}, "notes_on_the_results": {"notes": ["Part of La 5d lies far down, among the s bands, which pull its lower mark down to −9.1 eV, and can pull its centre too, which comes out at −3.08 eV, so neither is given as a value.", "Within 1.5 eV of the Fermi level the density of states, per eV and atom and averaged over about 0.1 eV, is highest (1.28) at +0.70 eV. Within 1.5 eV of the Fermi level it is lowest (0.23) at −0.10 eV."]}, "run_times": {"this_property": ["Our DFT code, r²SCAN single point with density of states (5 atoms, 10×10×10 k-mesh, 18×18×18 k-mesh for the density of states, spin-polarised): 80 s on 16 vCPUs (Intel Xeon)."]}}